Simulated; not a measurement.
{"formula": "Ag2HfF6", "space_group": "P-62m", "property": "point defect", "of": {"defect": "interstitial Ag"}, "method": {"name": "HSE06 supercell at one k-point, with the atoms held where r²SCAN left them after a search in PBEsol, and corrected for its size", "program": "VASP 6.6.1, with our DFT code for the band gap and the permittivities, and pydefect 0.10.1 for the correction"}, "notes": ["Charges from +3 to −1 were calculated, in a supercell of 81 atoms whose images lie 10.2 Å apart. There, at one mean-value k-point, away from Γ, VASP relaxed twelve defect structures with PBEsol, and then, with r²SCAN, the best at each charge that the defect held. A relaxation stops, often at its first step in the second functional, once it is predicted to gain under 4 meV more in the first or 8 meV in the second, and that gain is counted. One that runs out of steps may have up to 50 meV left. The size correction (after Kumagai and Oba) uses a static permittivity of 7.4 to 13.4 by axis.", "Only its likeliest places were calculated, so a lower one may have been missed.", "The remaining notes are on the crystal's structure and ground state.", "r²SCAN puts Cu's and Ag's filled d levels too high, so such a compound's gap is typically 1 to 2 eV too narrow, and can close.", "With spin–orbit coupling a gap in r²SCAN is usually too narrow, so it needn't be nearer the real one than the gap without."], "caution": "Some of these results are doubtful; see the notes after them.", "structure": {"cell": {"a": 6.143, "c": 3.411}, "sites": [["Ag", "2c", "1/3", "2/3", 0], ["Hf", "1b", 0, 0, 0.5], ["F", "3f", 0.2279, 0, 0], ["F", "3g", 0.664, 0, 0.5]], "relaxed_in": "r²SCAN", "starting_structure": "a calculated one, made by putting other elements into a structure from the Materials Project or the Crystallography Open Database and relaxing it with the learned potential PET-OMat"}, "values": {"stable_charges": null, "transition_levels": null}, "ground_state": {"method": "r²SCAN", "program": "our DFT code", "energy_above_hull_meV_per_atom": 15, "magnetic_order": "none"}, "notes_on_the_results": {"notes": ["VASP then ran HSE06 on four of the defect's structures and on the perfect cell, with the atoms held. Those are the states that were stable in r²SCAN or might become so, with any other spin that lay lowest in PBEsol but that neither of the two could hold, and the hybrid hasn't tested any other charge. The valence-band top is the perfect cell's highest level, moved by r²SCAN's step from its k-point to the true top, and the gap of 4.6 eV is HSE06's by our DFT code. These values leave out spin–orbit coupling, which narrows the ground state's gap by 0.21 eV.", "Its levels in HSE06 aren't settled, since not every run finished soundly.", "Counting from the valence-band top, the study from r²SCAN's energies, in the same gap, has (+1/−1) at 3.48 eV.", "These further numbers aren't settled. By HSE06's own states, at +1, 0 and −1, (+1/−1) lies 0.91 eV below the conduction-band bottom.", "The remaining notes are on the crystal's structure and ground state.", "The crystal lies 15 meV per atom above another structure of this formula, one built by analogy with a form of K₂HfF₆, in space group C2/c."], "on_the_method": {"known_error": "This sort of defect wasn't checked systematically, but donors' levels deeper than 0.1 eV were 0.3 eV from measured ones on average, and anion vacancies' 0.5 eV."}}, "run_times": {"this_property": ["Our DFT code, r²SCAN single point (9 atoms, 112 k-points): 7 s on 4 vCPUs (Intel Xeon 6975P-C).", "Our DFT code, HSE06 single point with band energies (9 atoms, 54 k-points, bands at 1 k-point): 14 s on 16 vCPUs (AMD EPYC).", "Our DFT code, r²SCAN single point with band energies (9 atoms, 225 k-points, bands at 4 k-points): 7 s on 4 vCPUs (Intel Xeon 6975P-C).", "Our DFT code, r²SCAN DFPT Γ-point phonons, permittivity and Born charges with their ground state (9 atoms, 112 k-points, further k-points of its own for the field's response): 44 s on 4 vCPUs (AMD EPYC).", "pydefect, finite-size charge corrections, 17 runs: 2 to 4 s each on 4 vCPUs (AMD EPYC), summing to 44 s.", "Its runs, timed or not, include those on the perfect crystal, and the semilocal search for the defect's structures."]}}